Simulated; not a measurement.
{"formula": "Tc8N", "space_group": "P-3m1", "property": "relaxed structure and formation energy", "method": {"name": "r²SCAN", "program": "dft", "known_error": "On alloys and other crystals with few anions or none in our tests, it missed measured formation enthalpies by 0.05 eV per atom and volumes by 1.5% on average. Its competing phases and elements may have used any of our builds. Put on one zero, their energies agreed within 0.13 meV per atom in nine of ten, but about one magnetic run in fifty ended in another state."}, "notes": ["A learned potential took the relaxation's first steps, and DFT finished it. No distortion of lower symmetry was looked for, except any that an order of spins or orbitals brings, so the crystal may be unstable against one.", "The hull is built from a list of measured and predicted phases of these elements, in the same method. Most of those were relaxed by a learned potential and then loosely by DFT, which in a few left the potential's cell as it was.", "In our tests the cohesive energies of 22 transition metals missed by 0.4 eV per atom on average, and a compound carries its elements' errors in proportion.", "The density takes Tc's mass number as 98.", "The states at the Fermi level are averaged over about 0.1 eV.", "A label such as Tc1 counts that element's sites, in the structure's order.", "The formation energy is relative to hcp Tc and N₂ molecules.", "Our list of phases has no other structure of this formula, so none was compared.", "Technetium has no stable isotope, so this crystal is radioactive."], "structure": {"cell": {"a": 5.599, "c": 4.418}, "sites": [["Tc", "2d", "1/3", "2/3", 0.2448], ["Tc", "6i", 0.1759, 0.8241, 0.7454], ["N", "1a", 0, 0, 0]], "relaxed_in": "r²SCAN", "before_relaxation": {"source": "a guess, made by putting other elements into another crystal's structure, and relaxing or resizing it with learned potentials", "space_group": "P-3m1", "cell": {"a": 5.636, "c": 4.421}, "sites": [["Tc", "2d", "1/3", "2/3", 0.2482], ["Tc", "6i", 0.1774, 0.8226, 0.7527], ["N", "1a", 0, 0, 0]]}}, "values": {"formation_energy_eV_per_atom": -0.078, "energy_above_hull_meV_per_atom": 12, "cohesive_energy_eV_per_atom": 6.17, "band_gap_eV": 0.0, "states_at_fermi_level_per_eV_per_atom": 0.74, "unenhanced_sommerfeld_coefficient_mJ_per_K2_per_mol_of_atoms": 1.75, "density_g_per_cm3": 11.04, "volume_Å3_per_atom": 13.33, "magnetic_order": "none", "dimensions_of_bonding": 3, "is_polar": false, "nearest_neighbours_Å": {"Tc–N": 2.04, "Tc–Tc": 2.64}, "neighbours": {"Tc1": "12 Tc (3 at 2.68, 3 at 2.69 and 6 at 2.80 Å) [anticuboctahedron]", "Tc2": "1 N at 2.04 Å and 12 Tc at 2.64 to 2.95 Å", "N": "6 Tc at 2.04 Å [NTc₆ octahedron]"}, "lowest_mixture_of_other_formulas": [{"formula": "Tc", "share_of_atoms": 0.556}, {"formula": "Tc3N", "space_group": "P-6m2", "share_of_atoms": 0.444, "formation_energy_eV_per_atom": -0.202, "structure_is_from": "the Materials Project"}], "energy_above_that_mixture_meV_per_atom": 12}, "notes_on_the_results": {"notes": ["The relaxed crystal is itself among the listed phases, one built by analogy with a form of Tc₈H.", "No lower state came from starting with parallel spins."]}, "run_times": {"relaxation_and_ground_state": ["The learned potential PET-MAD, first guess at the structure, which DFT may not use (9 atoms): 9 s on 4 vCPUs (Intel Xeon).", "r²SCAN single point, 5 runs (9 atoms): from 7 s (384 k-points, light settings) to 14 s (384 k-points, spin-polarised, light settings) on 4 vCPUs (Intel Xeon), summing to 51 s.", "r²SCAN relaxation (9 atoms, 432 k-points, 6 steps): 11 s on 16 vCPUs (Intel Xeon).", "r²SCAN single point with band energies (9 atoms, 432 k-points, bands at 247 k-points): 8 s on 16 vCPUs (Intel Xeon).", "Together these used 9.1 vCPU-minutes."]}}